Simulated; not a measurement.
{"formula": "Cs3Pb4Cl12", "space_group": "Im-3", "property": "Bader charges", "method": {"name": "r²SCAN+rVV10, with Bader's analysis of the density", "program": "our DFT code", "known_error": "In our tests on over 100 crystals, our DFT code's and VASP's mean charges of an element differed by 0.01 e in the median, and by about 0.3 e at most, in perchlorates, where our DFT code's match a calculation with all the electrons."}, "notes": ["A Bader charge is not an oxidation state: in a salt it's usually smaller, and in an alloy it also counts how the atoms share the space.", "Our own script averages the atoms' charges, and gives any maximum of the density on a bond between two like atoms of a non-metal or metalloid to those atoms.", "Electrons between the atoms, as in an electride, count as an atom's unless the density has a maximum there.", "The values leave out spin–orbit coupling."], "caution": "The crystal's structure or ground state is in some doubt; see the notes after the results.", "structure": {"cell": {"a": 11.079}, "sites": [["Cs", "6b", 0, 0.5, 0.5], ["Pb", "8c", 0.25, 0.25, 0.25], ["Cl", "24g", 0, 0.2402, 0.2762]], "relaxed_in": "r²SCAN+rVV10", "starting_structure": "a calculated one from the Alexandria database"}, "values": {"mean_charges_e": {"Cs": 0.89, "Pb": 1.38, "Cl": -0.68}, "mean_basin_volumes_Å3": {"Cs": 40.6, "Pb": 22.2, "Cl": 34.6}}, "ground_state": {"method": "r²SCAN+rVV10", "program": "our DFT code", "energy_above_hull_meV_per_atom": 63, "magnetic_order": "none"}, "notes_on_the_results": {"notes": ["The basins leave out 8% of the cell, where the density is under 0.001 electrons per bohr³.", "The remaining notes are on the crystal's structure and ground state.", "In our runs, under 1% of the halogen-rich crystals that began from a measured structure were metals without moments. So the real crystal may distort, split its valences or take moments, and have a gap, though HSE06 seldom opened one in such a metal's own structure."]}, "run_times": {"this_property": ["Our DFT code, r²SCAN+rVV10 single point with Bader charges (19 atoms, 6×6×6 k-mesh): 9 s on 16 vCPUs (AMD EPYC)."]}}